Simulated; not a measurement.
{"formula": "WTe2", "space_group": "Pmn2_1", "property": "Seebeck coefficient against doping and temperature", "of": {"carriers": "electrons"}, "method": {"name": "Boltzmann equation at a constant relaxation time, on r²SCAN's bands with spin–orbit coupling and without rVV10", "program": "The DFT code and BoltzTraP2 26.3.1", "known_error": "In our tests on six undoped semimetals at 300 K, it had the wrong sign in four, and missed the measured coefficients by 9 to 177 μV/K. Our only test on a doped crystal whose bands overlap by over 0.1 eV in r²SCAN was Cu₃SbSe₄, which is really a semiconductor, and there it missed measured coefficients by up to 340 μV/K. Our checks add no k-points between the lines that a note describes, so a value can occasionally be off by several times what they show, above all where many bands cross near an edge, as in a supercell."}, "notes": ["Each mass is that of one parabolic band with as many electrons and the same conductivity or Seebeck coefficient. Those are of the electrons alone, and count the undoped crystal's own among them.", "The values without an axis are for grains of all orientations side by side.", "While one sign of carrier conducts, the coefficient depends on how the relaxation time changes with energy, and not on its length. The second set of values has scattering in proportion to the density of states, which in doped crystals missed measurements by more, nearly always falling short, and sometimes had the wrong sign. Among undoped semimetals it had the measured sign in CoSi, NbP, NbAs and TaAs, but on r²SCAN's bands not in Fe₂VAl.", "Doping only moves the Fermi level in the static crystal's bands, which is crude at 10²¹ per cm³. Phonon drag and polarons are left out, and whether the crystal can be so doped or so heated isn't calculated."], "caution": "Some of these results are doubtful; see the notes after them.", "structure": {"cell": {"a": 3.5, "b": 6.278, "c": 14.379}, "sites": [["W", "2a", 0, 0.0565, 0], ["W", "2a", 0, 0.5882, 0.4852], ["Te", "2a", 0, 0.1921, 0.3914], ["Te", "2a", 0, 0.3144, 0.8481], ["Te", "2a", 0, 0.6603, 0.0938], ["Te", "2a", 0, 0.8453, 0.6372]], "relaxed_in": "r²SCAN+rVV10", "starting_structure": "a calculated one from the Materials Project"}, "values": {"net_doping_per_cm3": [1e+18, 1e+19, 1e+20, 1e+21], "seebeck_coefficient_microvolt_per_K": {"300 K": [-19, -22, -49, -26], "600 K": [-33, -35, -56, -55], "900 K": [-31, -32, -47, -74]}, "seebeck_coefficient_with_scattering_by_density_of_states_microvolt_per_K": {"300 K": [-64, -64, -58, 4], "600 K": [-75, -74, -71, -2], "900 K": [-60, -60, -59, -15]}, "seebeck_coefficient_by_axis_microvolt_per_K": {"a": {"300 K": [-28, -30, -50, -33], "600 K": [-64, -66, -82, -68], "900 K": [-72, -73, -85, -93]}, "b": {"300 K": [-6, -11, -52, -13], "600 K": [3, 0, -25, -28], "900 K": [23, 21, 6, -32]}, "c": {"300 K": [-11, -14, -36, -18], "600 K": [-7, -9, -25, -36], "900 K": [0, -1, -12, -44]}}, "conductivity_over_relaxation_time_1e18_per_ohm_m_s": {"300 K": [8.1, 8.2, 9.4, 43], "600 K": [13, 13, 14, 41], "900 K": [20, 20, 20, 39]}, "conductivity_over_relaxation_time_by_axis_1e18_per_ohm_m_s": {"a": {"300 K": [13, 13, 15, 84], "600 K": [21, 21, 23, 80], "900 K": [32, 32, 34, 77]}, "b": {"300 K": [8.5, 8.5, 10, 37], "600 K": [15, 15, 16, 34], "900 K": [22, 22, 22, 31]}, "c": {"300 K": [2.7, 2.7, 3.1, 8.2], "600 K": [3.9, 4.0, 4.1, 7.9], "900 K": [5.1, 5.1, 5.2, 7.5]}}, "undoped_seebeck_coefficient_microvolt_per_K": {"300 K": -18, "600 K": -33, "900 K": -31}, "undoped_seebeck_coefficient_with_scattering_by_density_of_states_microvolt_per_K": {"300 K": -64, "600 K": -75, "900 K": -60}, "undoped_seebeck_coefficient_by_axis_microvolt_per_K": {"a": {"300 K": -28, "600 K": -64, "900 K": -72}, "b": {"300 K": -5, "600 K": 3, "900 K": 23}, "c": {"300 K": -11, "600 K": -7, "900 K": 0}}, "undoped_conductivity_over_relaxation_time_1e18_per_ohm_m_s": {"300 K": 8.1, "600 K": 13, "900 K": 20}, "undoped_conductivity_over_relaxation_time_by_axis_1e18_per_ohm_m_s": {"a": {"300 K": 13, "600 K": 21, "900 K": 32}, "b": {"300 K": 8.5, "600 K": 15, "900 K": 22}, "c": {"300 K": 2.7, "600 K": 3.9, "900 K": 5.1}}, "undoped_carriers_of_each_sign_per_cm3": {"300 K": 8.1e+19, "600 K": 1.7e+20, "900 K": 2.9e+20}, "fermi_level_above_the_conduction_band_bottom_eV": {"300 K": [0.08, 0.08, 0.1, 0.34], "600 K": [0.1, 0.1, 0.12, 0.32], "900 K": [0.12, 0.12, 0.13, 0.3]}, "conductivity_mass_in_electron_masses": {"300 K": [0.42, 0.42, 0.46, 0.66], "600 K": [0.51, 0.51, 0.52, 0.7], "900 K": [0.59, 0.59, 0.6, 0.77]}, "seebeck_mass_in_electron_masses": {"300 K": [0.76, 0.77, 0.85, 0.88], "600 K": [0.91, 0.91, 0.93, 0.95], "900 K": [0.95, 0.95, 0.96, 0.99]}, "highest_power_factor_over_relaxation_time_1e10_W_per_m_K2_s": {"300 K": 6.2, "600 K": 15, "900 K": 21}, "doping_at_that_power_factor_per_cm3": {"300 K": 3e+20, "600 K": 5e+20, "900 K": 1e+21}, "seebeck_coefficient_at_that_power_factor_microvolt_per_K": {"300 K": -59, "600 K": -74, "900 K": -74}, "overlap_of_these_bands_eV": 0.12}, "ground_state": {"method": "r²SCAN+rVV10", "program": "dft", "energy_above_hull_meV_per_atom": 0, "magnetic_order": "none"}, "notes_on_the_results": {"notes": ["The undoped crystal's own electrons and holes change the coefficient by 10 μV/K or more up to 10²⁰ per cm³ at 300 K, up to 10²⁰ at 600 K and up to 10²¹ at 900 K, and the second set's often at heavier doping and lower temperature too. Those values hang on the overlap, and on giving electrons and holes the same relaxation time. r²SCAN can close a real gap.", "The bands have an overlap of 0.12 eV, against an overlap of 0.15 eV without spin–orbit coupling. A narrow gap or an overlap can change much with the method, and these results with it.", "The sums count the calculated bands' states within 1.2 eV of the band edges, with BoltzTraP2's limit on the Fermi function's argument (fd._FD_XMAX) set to 60. For the second set, our script finds the mean squared velocity at each energy in bins of 0.005 meV, on up to eight randomly shifted k-meshes.", "BoltzTraP2 interpolated the bands from 1,094 k-points that symmetry leaves distinct, and misses further points near the edges by about 1 meV. The crystal's lattice planes lie up to 14.4 Å apart, so each k-point near a band edge was put on a line of 16 across the zone, at right angles to those planes. As a check, the sums were repeated with lines of half as many, and with a Fourier series that is smoother from one line to the next, and on a coarser mesh of the interpolated bands, each time with other random shifts. That changes the given tables of Seebeck coefficients and conductivities by 2% or less, with a coefficient's size taken as at least 86 μV/K and at most 500.", "If the real crystal has a gap, even HSE06 may leave it too narrow or closed, since the structure was relaxed without one, which can move the bonds that set it.", "The undoped values hang on the overlap, and the coefficient above all on the assumption that electrons and holes have the same relaxation time.", "The highest power factor is sought among the dopings of 10¹⁷ to 10²¹ per cm³ that give the coefficient the carriers' own sign, and leave the Fermi level within 0.5 eV of the overlap. At 900 K it is still rising at one of those limits. At 300, 600 and 900 K its coefficient is under 100 μV/K in size, so the carriers' own conduction of heat would leave a poor thermoelectric.", "The remaining notes are on the crystal's structure and ground state.", "The ground state's bands, in r²SCAN+rVV10, touch or overlap only slightly, and that functional can close a real gap."]}, "run_times": {"this_property": ["r²SCAN single point (12 atoms, 30 k-points): 22 s on 4 vCPUs (AMD EPYC).", "r²SCAN single point (12 atoms, 294 k-points): 40 s on 16 vCPUs (AMD EPYC).", "r²SCAN single point with band energies, 2 runs (12 atoms, 144 k-points): 45 s (bands at 158 k-points) and 66 s (bands at 436 k-points) on 16 vCPUs (AMD EPYC).", "r²SCAN single point with band energies, 2 runs (12 atoms, 144 k-points): 85 s (bands at 14 k-points) and 92 s (bands at 20 k-points) on 4 vCPUs.", "r²SCAN+SOC single point with band energies, 8 runs (12 atoms, 160 k-points): from 2.8 min (bands at 36 k-points) to 13 min (bands at 166 k-points) on 16 vCPUs, summing to 56 min.", "BoltzTraP2, band interpolation and Boltzmann transport, 4 runs (12 atoms, 24 bands): from 51 s to 94 s (both of those: 1,094 irreducible k-points) on 4 vCPUs (AMD EPYC), summing to 4.4 min.", "Together these used 16 vCPU-hours."]}}